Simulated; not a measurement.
{"formula": "HgCdTe2", "space_group": "P3m1", "property": "orbital make-up of the electronic states", "method": {"name": "r²SCAN+rVV10, with Löwdin's projections of the states", "program": "our DFT code", "known_error": "In our tests on 61 crystals, our DFT code and VASP agreed within 0.05 eV on a centre and 1 point on a share nine times in ten, but another choice of orbitals often changes a share by 10 to 60% of itself, and typically moves a centre by 0.1 eV, or by 0.3 for an early metal's d and 0.7 for a metal's p."}, "notes": ["Our DFT code projects the states on free atoms' orbitals, made orthogonal by Löwdin's method, and our own script averages over energy, so counts and shares are approximate.", "A shell's centre is the mean energy of the middle 80% of its filled states, over all its element's atoms, and its marks are the means around their 10% and 90% points. Its count includes its share of the bonds, so a formally empty shell has one too.", "In our tests against measurement (in arXiv:1505.05245 and arXiv:2007.11150), r²SCAN put the d states of Zn and Cd 1.6 to 3.2 eV too high.", "Energies are from the valence-band top, and states are counted down to −17 eV. A shell may have gaps between its marks, so its centre is a mean and needn't be a level. Weight in a distant band can pull a mark far out, and the centre too.", "The shares of the highest filled and the lowest empty state are means over any states that are degenerate with them. Those within 0.3 eV can differ, since a flatter band nearby can outweigh that state.", "These states are calculated without spin–orbit coupling, which would split Hg 5d and Te 5p, and could mix or swap the make-up of the band edges.", "The remaining notes are on the crystal's structure and ground state.", "With spin–orbit coupling a gap in r²SCAN+rVV10 is usually too narrow, so it needn't be nearer the real one than the gap without."], "caution": "Some of these results are doubtful; see the notes after them.", "structure": {"cell": {"a": 4.606, "c": 7.556}, "sites": [["Hg", "1a", 0, 0, 0], ["Cd", "1b", "1/3", "2/3", 0.4985], ["Te", "1a", 0, 0, 0.3747], ["Te", "1b", "1/3", "2/3", 0.8731]], "relaxed_in": "r²SCAN+rVV10", "starting_structure": "a calculated one from the Open Quantum Materials Database"}, "values": {"filled_shells": {"Hg 5d": {"electrons_per_atom": 10.0, "centre_eV": -6.87, "lower_mark_eV": -7.1, "upper_mark_eV": -6.2}, "Cd 4d": {"electrons_per_atom": 10.0, "centre_eV": -8.58, "lower_mark_eV": -8.7, "upper_mark_eV": -8.3}, "Te 5s": {"electrons_per_atom": 1.9, "centre_eV": -11.14, "lower_mark_eV": -11.6, "upper_mark_eV": -7.2}, "Te 5p": {"electrons_per_atom": 5.0, "centre_eV": -2.25, "lower_mark_eV": -5.3, "upper_mark_eV": -0.8}}, "shares_within_0.3_eV_of_the_valence_band_top_percent": {"Te 5p": 90, "Hg 5d": 6, "Cd 4d": 1, "the rest": 3}, "shares_within_0.3_eV_of_the_conduction_band_bottom_percent": {"Te 5p": 23, "Te 5s": 19, "Hg 5d": 1, "the rest": 56}, "shares_of_the_highest_filled_state_percent": {"Te 5p": 91, "Hg 5d": 6, "Cd 4d": 2, "the rest": 2}, "shares_of_the_lowest_empty_state_percent": {"Te 5s": 23, "Te 5p": 13, "Hg 5d": 1, "the rest": 63}}, "ground_state": {"method": "r²SCAN+rVV10", "program": "our DFT code", "energy_above_hull_meV_per_atom": 9, "magnetic_order": "none"}, "notes_on_the_results": {"notes": ["At the conduction-band bottom the band is so light that few k-points lie near it, so the shares within 0.3 eV of it may be off by 10 points.", "The rest of the states lies in shells that aren't named, such as most elements' outer s, or in no orbital, as between the atoms. At the conduction-band bottom it is so large that the named shells are a poor description. Most metals' empty p shells aren't projected on, so their neighbours' counts and shares take in part of that weight.", "The remaining notes are on the crystal's structure and ground state.", "In r²SCAN+rVV10, a gap as narrow as this crystal's is often half the real one, or less."]}, "run_times": {"this_property": ["Our DFT code, r²SCAN+rVV10 single point with density of states (4 atoms, 256 k-points, 1,568-point k-mesh for the density of states): 11 s on 16 vCPUs (AMD EPYC)."]}}